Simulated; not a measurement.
{"formula": "C16H20N2O6", "space_group": "P-1", "property": "spin–orbit splittings at the band edges", "method": {"name": "r²SCAN with spin–orbit coupling", "program": "dft", "known_error": "In our tests on 11 semiconductors with no atom heavier than tellurium, r²SCAN's split-off energies were typically 5% under the measured ones (in Carrier and Wei, arXiv:cond-mat/0403409), while its gaps are usually too narrow, and its spin splittings have had only one test against measurement (Sakano et al., arXiv:1205.3005)."}, "notes": ["The bands, and so the gap, were made self-consistent with spin–orbit coupling, with no atom moved.", "The crystal has an inversion, which with time reversal keeps every level twofold, so no band's spins are split.", "Coordinates of k are in the reciprocal axes of the conventional cell.", "The remaining notes are on the crystal's structure and ground state.", "In a crystal of molecules, the gap in r²SCAN+rVV10 was typically 35 to 45% narrower than by G₀W₀ in our tests."], "structure": {"cell": {"a": 7.05, "b": 6.965, "c": 9.106, "alpha": 72.63, "beta": 86.67, "gamma": 65.66}, "sites": [["C", "2i", 0.0186, 0.3545, 0.2642], ["C", "2i", 0.0394, 0.75, 0.427], ["C", "2i", 0.1517, 0.1453, 0.52], ["C", "2i", 0.174, 0.54, 0.6864], ["C", "2i", 0.2078, 0.5887, 0.5296], ["C", "2i", 0.2605, 0.9615, 0.0129], ["C", "2i", 0.2984, 0.7988, 0.9261], ["C", "2i", 0.4165, 0.4677, 0.4768], ["H", "2i", 0.0562, 0.3854, 0.1451], ["H", "2i", 0.0537, 0.7911, 0.3034], ["H", "2i", 0.1737, 0.8626, 0.8369], ["H", "2i", 0.2912, 0.0226, 0.5916], ["H", "2i", 0.2969, 0.4131, 0.772], ["H", "2i", 0.3084, 0.6415, 1.0041], ["H", "2i", 0.3546, 0.9816, 0.2045], ["H", "2i", 0.4054, 0.5029, 0.3516], ["H", "2i", 0.4468, 0.771, 0.8726], ["H", "2i", 0.4664, 0.2893, 0.5289], ["O", "2i", 0.1409, 0.1564, 0.9663], ["O", "2i", 0.3629, 0.1017, 0.3181], ["O", "2i", 0.3748, 0.8699, 0.1465], ["N", "2i", 0.1786, 0.1987, 0.367]], "relaxed_in": "r²SCAN+rVV10", "starting_structure": "a measured one from the Crystallography Open Database"}, "values": {"r²SCAN_gap_without_the_coupling_eV": 3.51, "r²SCAN_gap_with_the_coupling_eV": 3.51, "valence_top_at": "zone-boundary point k = (0, 0.5, 0.5)", "conduction_bottom_at": "near k = (0.21, −0.35, 0.04)", "valence_spin_splitting_meV": 0, "valence_spin_splitting_coefficient_α_eV_Å": 0, "conduction_spin_splitting_meV": 0, "conduction_spin_splitting_coefficient_α_eV_Å": 0}, "ground_state": {"method": "r²SCAN+rVV10", "program": "dft", "energy_above_hull_meV_per_atom": 234, "magnetic_order": "none"}, "notes_on_the_results": {"notes": ["Without the coupling, neither edge is a threefold level that lies clear of the other bands, so no split-off energy is given."]}, "run_times": {"this_property": ["r²SCAN single point, 2 runs (44 atoms): 3 s (24 k-points) and 27 s (120 k-points) on 16 vCPUs.", "r²SCAN single point with band energies, 2 runs (44 atoms, 24 k-points): 10 s (bands at 106 k-points) and 14 s (bands at 53 k-points) on 16 vCPUs.", "r²SCAN+SOC single point with band energies (44 atoms, 24 k-points, with a search for the band edges over many further k-points): 30 s on 16 vCPUs (Intel Xeon).", "Together these used 22 vCPU-minutes."]}}